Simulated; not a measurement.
{"what": "Modifying a surface, as before an etch: added HF, on bare GaN(10-10)", "coverage": "3 HF molecules in the cell, which is 3.0 per nm², or 1/2 for each (1×1) cell of the unreconstructed face", "series": "The coverage changes, through 1, 2, 3, 4, 6 and 9 in the cell.", "method": "Plane-wave PAW DFT in our DFT code, with a smooth cutoff centred on 570 eV, a Γ-centred 2×2 mesh, a dipole correction, and Gaussian smearing of 0.02 eV, extrapolated to zero. Slabs and gases were relaxed in r²SCAN+rVV10. RPBE, rev-vdW-DF2 and HSE06 are single points on the r²SCAN+rVV10 structures and lattice, and of those only rev-vdW-DF2 has dispersion. The cell keeps the untreated lattice, so a modified layer can be strained. Energies have no zero-point, thermal or spin–orbit terms, and none is a barrier. Each slab's energy had a search for lower electronic states, spin-polarised ones included (a lighter one in HSE06). Each gas is the lowest of a few shapes, in each functional's own lowest spin, which needn't be the measured ground state.", "starting_surface": "Ga₄₈N₄₈, over 98.6 Å². The slab was cut from the bulk crystal, with 4 bilayers and a bare, relaxed back. The lowest 2 are held.", "search": "Basin hopping with short anneals, on the learned potentials PET-MAD-XS and PET-MAD-S (1.6), which have no spin, tried 9,471 structures, with the added atoms on the surface, in its bonds and beneath it. The lowest structures on like materials and with other added elements were also tried here, first on a learned potential. The surface's own atoms could move, but none was added or lost. A structure didn't count if a molecule had come off (but for a hydride that hydrogen bonds hold), if two like added atoms had bonded, if one lay among the held atoms, or if it stood over 6 Å above the starting top. DFT calculated 16 of them and relaxed 4, with PET-MAD-S choosing the optimiser's steps. The lowest in this cell needn't be the real surface's form, nor one that it can reach.", "known_errors": "This surface's values haven't been checked against measurements. On elemental metals, r²SCAN+rVV10 overbound 14 measured adatoms by a mean 12% of their bonds (0.41 eV), and RPBE erred by 5%. Against nine measured enthalpies of reactions among main-group gases, the bare electronic energies were off by a mean 2% (0.16 eV) in r²SCAN+rVV10, 8% in RPBE, 5% in rev-vdW-DF2 and 2% in HSE06. Against four of tungsten's fluorides, which also lack spin–orbit coupling, r²SCAN+rVV10 overbound by a mean 7% (0.9 eV). Removal energies haven't been checked against measurements, and aren't etch rates. They can jump by several eV between coverages, with how well the hole heals. Of about 1,600 whose remaining atoms another calculation also reached, a fifth were over 10% lower with the rest in its lowest known form. RPBE's removal energies can be far below the others'. In one test each on Si, TiN and HfO₂, relaxing the slabs in RPBE at its own volume raised them by 1, 5 and 19% (up to 0.65 eV), which closed under a fifth of that difference. A second search, twice as hard and from another seed, ended over 0.05 eV a cell above or below the first in 3 of 78 plain overlayers, and in 33 of 76 rebuilt layers. Those 33 differed by a median 3% of the mean reaction energy (0.04 eV), and four by over 10%. On the same structures and one k-point, VASP differed from our DFT code by a mean 0.7% in both 173 reaction energies (0.01 eV) and 100 removal energies (0.03 eV).", "lowest_structure_in_r²SCAN+rVV10": "The added atoms lie on the surface, and break none of its back bonds. Still whole: 0 of the 3 HF.", "reaction_energies_eV (negative is downhill)": [{"reaction": "HF(g) → HF(surface, split or whole)", "mean_from_the_starting_surface": {"r²SCAN+rVV10": -2.9, "RPBE": -2.33, "rev-vdW-DF2": -2.62, "HSE06": -2.7}, "methods_on_its_sign": "they agree", "mean_from_2_to_3_in_the_cell": {"r²SCAN+rVV10": -2.63, "RPBE": -2.06, "rev-vdW-DF2": -2.36, "HSE06": -2.42}}], "taking_off_an_atom": {"about": "The energy to take one atom of the surface into the gas, alone or with ligands from within 5 Å. PET-MAD-S ranked up to 12 unlike atoms that have enough within that reach, mostly with only their own and the nearest others, and DFT relaxed what the easiest of those left behind. That had no further search, so each value is an upper bound on its reaction's energy in this cell. A lone atom was taken from a modified site. Bonds and moves are net changes, since a like atom can drop into the hole. Only these products were tried.", "from_this_surface": [{"leaves_as": "GaF₃(g)", "its_unpaired_electrons_in_r²SCAN+rVV10": 0, "energy_eV": {"r²SCAN+rVV10": 7.03, "RPBE": 5.25, "rev-vdW-DF2": 6.31, "HSE06": 6.43}, "methods_on_the_sign": "they agree", "bonds_cut": {"Ga–N": 3, "Ga–F": 2}, "net_bonds_gained_by_the_rest": {"Ga–N": 1}, "its_ligands": "It had 1 of its 3 ligands, and took 2 from other atoms.", "atoms_tried": 3, "largest_move_of_the_rest_Å": 0.92}, {"leaves_as": "NH₃(g)", "its_unpaired_electrons_in_r²SCAN+rVV10": 0, "energy_eV": {"r²SCAN+rVV10": 6.21, "RPBE": 4.75, "rev-vdW-DF2": 5.69, "HSE06": 5.84}, "methods_on_the_sign": "they agree", "bonds_cut": {"Ga–N": 3, "N–H": 2}, "net_bonds_gained_by_the_rest": {"Ga–N": 1}, "its_ligands": "It had 1 of its 3 ligands, and took 2 from other atoms.", "atoms_tried": 3, "largest_move_of_the_rest_Å": 0.94, "with_the_rest_in_its_lowest_known_form": {"about": "Another calculation reached a lower structure of the remaining atoms, as the surface with N replaced by 3 F (1 in the cell). Getting there from this one may take several hops, which weren't calculated.", "energy_eV": {"r²SCAN+rVV10": 4.38, "RPBE": 3.38, "rev-vdW-DF2": 4.07, "HSE06": 4.11}}}]}, "the_modified_layer": {"about": "All in r²SCAN+rVV10, as means over each group. For the surface's own atoms, two numbers are the values before and after the modification. Bonds are judged by distance. A back bond joins two of the starting surface's atoms, other than H and terminal groups, and counts as broken once it's 25% longer or another atom has gone into it. ICOHP (more negative for a stronger covalent bond, and not a bond energy) and the bond order ICOBI come from our DFT code's own, still provisional projection, and compare only between bonds of the same elements. Bader's charges are left out where their basins are in doubt. Löwdin's depend on the projection, and show only trends.", "added_atoms": [{"atoms": "3 F, bonded to 1 Ga", "height_over_those_Å": 1.65, "Bader_charge_e": -0.76, "Löwdin_charge_e": -0.51, "F–Ga": {"length_Å": 1.771, "ICOHP_eV": -7.0, "ICOBI": 0.65}}, {"atoms": "3 H, bonded to 1 N", "height_over_those_Å": 0.97, "Bader_charge_e": 0.41, "Löwdin_charge_e": 0.34, "H–N": {"length_Å": 1.023, "ICOHP_eV": -8.7, "ICOBI": 0.85}}], "lowest_and_highest_added_atom_over_the_starting_top_Å": [0.94, 1.75], "mean_distance_to_the_nearest_like_added_atom_Å": {"F": 4.03, "H": 3.85}, "the_surface's_atoms": [{"atoms": "3 Ga, bonded to 1 F of the added atoms", "rise_Å": 0.27, "Bader_charge_e": [1.55, 1.8], "change_of_Löwdin_charge_e": 0.14, "back_bonds_an_atom": {"before": 3.0, "kept": 3.0}, "kept_back_bonds": {"to": "N", "length_Å": [1.867, 1.936], "ICOHP_eV": [-6.69, -5.57], "ICOBI": [0.85, 0.643]}}, {"atoms": "3 N, bonded to 1 H of the added atoms", "rise_Å": -0.02, "Bader_charge_e": [-1.59, -1.5], "change_of_Löwdin_charge_e": 0.04, "back_bonds_an_atom": {"before": 3.0, "kept": 3.0}, "kept_back_bonds": {"to": "Ga", "length_Å": [1.858, 1.939], "ICOHP_eV": [-7.05, -5.62], "ICOBI": [0.867, 0.646]}}], "broken_back_bonds_in_the_cell": 0}, "levels_eV": {"about": "The edges are the highest filled and lowest empty levels on the mesh, from the vacuum over the top face. The whole slab's are often states of its untreated back, so the upper half's take only levels with a third or more of their weight above about the starting slab's middle, and can jump by 1 eV or more as a level crosses that share. They are a thin slab's, which may be surface states, and aren't the bulk's ionisation energy or electron affinity.", "edges": {"r²SCAN+rVV10": {"before": {"whole_slab": [-5.87, -3.91], "upper_half": [-5.87, -3.91]}, "after": {"whole_slab": [-7.07, -4.94], "upper_half": [-7.08, -4.15]}}, "HSE06": {"before": {"whole_slab": [-6.27, -3.46], "upper_half": [-6.27, -3.46]}, "after": {"whole_slab": [-7.59, -4.6], "upper_half": [-7.6, -3.81]}}}, "rise_of_the_vacuum_level_over_the_held_atoms'_potential": {"r²SCAN+rVV10": 1.16, "RPBE": 1.16, "rev-vdW-DF2": 1.1, "HSE06": 1.28}}, "other_structures": {"others_that_r²SCAN+rVV10_relaxed_to_within_0.01_to_0.2_eV_a_cell": 1, "some_with_other_sites_or_bonds (which needn't be the next lowest)": [{"r²SCAN+rVV10_energy_above_this_one_eV_a_cell": 1.23, "added_atoms": "3 H bonded to 1 N; 2 F bonded to 1 Ga; 1 F bonded to 2 Ga. Broken bonds of the surface's own: 1."}]}, "structure": {"about": "Relaxed in r²SCAN+rVV10, in Cartesian Å, and without its 48 deepest atoms.", "cell": [[10.845, 0.0, 0.0], [-4.937, 9.095, 0.0], [0.0, 0.0, 29.0]], "added": ["F 0.78 8.84 12.88", "F -2.10 6.89 12.76", "F 0.58 2.42 12.76", "H 4.37 1.93 12.09", "H -0.93 5.05 12.08", "H 1.53 0.49 12.08"], "others": ["Ga 0.50 9.08 11.16", "Ga -2.31 7.57 11.14", "Ga 0.16 3.04 11.14", "N 7.29 3.22 11.13", "N -0.76 4.73 11.12", "N 4.83 7.78 11.12", "N 1.71 0.18 11.12", "N 4.49 1.70 11.10", "N 2.02 6.26 11.09", "Ga 8.15 1.63 10.89", "Ga 5.69 6.20 10.88", "Ga 2.87 4.69 10.85", "Ga 3.12 7.59 10.34", "Ga 8.34 4.53 10.29", "Ga 5.63 3.04 10.28", "Ga 5.87 9.08 10.28", "Ga 0.34 6.10 10.28", "N 4.67 4.72 10.25", "N -0.61 7.79 10.25", "N -0.92 1.72 10.24", "Ga 2.78 1.52 10.24", "N 7.12 0.19 10.24", "N 1.86 3.22 10.22", "N -3.39 6.26 10.21", "N 3.09 0.96 8.41", "N -2.16 4.00 8.41", "N 5.87 2.47 8.40", "Ga -0.91 8.34 8.40", "N -4.62 8.55 8.40", "N 0.60 5.51 8.40", "N 3.42 7.03 8.40", "Ga 6.81 0.75 8.38", "Ga -1.23 2.29 8.37", "Ga -3.70 6.84 8.36", "Ga 1.53 3.81 8.36", "Ga 4.34 5.33 8.35", "Ga 1.72 6.82 7.51", "Ga 6.98 3.79 7.51", "Ga 4.51 8.34 7.51", "Ga 4.18 2.28 7.50", "Ga -1.08 5.32 7.49", "Ga 1.40 0.76 7.49", "N 3.25 3.99 7.48", "N 8.52 0.97 7.48", "N 6.05 5.51 7.48", "N 0.78 8.54 7.48", "N -2.00 7.03 7.47", "N 0.46 2.47 7.47"]}, "run_times": ["r²SCAN+rVV10 relaxation of the starting surface in our DFT code, with other functionals' single points (96 atoms): 776 s on 16 vCPUs (AMD EPYC).", "r²SCAN+rVV10 relaxations of a gas in our DFT code, with other functionals' single points, 3 runs (2 to 4 atoms): 56 to 1,851 s each on 8 vCPUs (AMD EPYC, Intel Xeon).", "relaxations with the treatment undone, on the learned potential PET-MAD-S (1.6): 37 s on 16 vCPUs (AMD EPYC).", "HSE06 single points in our DFT code, from r²SCAN+rVV10's states, 2 runs (96 to 102 atoms): 29 to 71 s each on one H100.", "basin hopping on the learned potentials PET-MAD-XS and PET-MAD-S (1.6), 2 runs (102 atoms): 1,122 to 1,355 s each on 16 vCPUs (AMD EPYC, Intel Xeon).", "r²SCAN+rVV10 relaxations of a coverage's candidates in our DFT code, with other functionals' single points (102 atoms): 1,155 s on 16 vCPUs (AMD EPYC).", "relaxations with a learned potential, and not DFT, 2 runs (102 atoms): 1 s each on one shared H100.", "r²SCAN+rVV10 relaxations of the surfaces that products leave behind, in our DFT code, with other functionals' single points (98 atoms): 1,299 s on 16 vCPUs (Intel Xeon)."]}